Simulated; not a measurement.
{"formula": "Li4TlInBi2", "space_group": "P4/mmm", "property": "band gap", "method": {"name": "HSE06, without phonons or spin–orbit coupling, but for the values that name the coupling", "program": "dft", "known_error": "In our tests HSE06 closed several narrow gaps, of up to 0.3 eV, and an optical one of 0.75 eV. A zero can also be false where the real crystal has a lower symmetry."}, "caution": "The crystal's structure or ground state is in some doubt; see the notes after the results.", "values": {"band_gap_eV": 0.0, "band_gap_with_spin_orbit_eV": 0.0}, "structure": {"cell": {"a": 5.03, "c": 7.11}, "sites": [["Li", "4i", 0, 0.5, 0.2528], ["Tl", "1a", 0, 0, 0], ["In", "1d", 0.5, 0.5, 0.5], ["Bi", "1b", 0, 0, 0.5], ["Bi", "1c", 0.5, 0.5, 0]], "relaxed_in": "r²SCAN", "starting_structure": "a calculated one from the Open Quantum Materials Database"}, "ground_state": {"method": "r²SCAN", "program": "dft", "energy_above_hull_meV_per_atom": 30, "band_gap_eV": 0.0, "band_gap_with_spin_orbit_eV": 0.0, "magnetic_order": "none"}, "notes_on_the_results": {"notes": ["The valence and conduction bands overlap, by at least 0.15 eV.", "When HSE06 is made self-consistent with spin–orbit coupling, any gap is still under 0.05 eV.", "The remaining notes are on the crystal's structure and ground state.", "The ground state's bands, in r²SCAN, touch or overlap only slightly, and that functional can close a real gap."]}, "run_times": {"this_property": ["HSE06 single point with band energies (8 atoms, 108 k-points, bands at 12 k-points): 24 s on 16 vCPUs (Intel Xeon).", "HSE06+SOC single point with band energies (8 atoms, 108 k-points, bands at 3 k-points): 2.9 min on 16 vCPUs (Intel Xeon).", "Together these used 53 vCPU-minutes."]}}